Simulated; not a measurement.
{"formula": "Zr2Rh6C", "space_group": "Fm-3m", "property": "orbital make-up of the electronic states", "method": {"name": "r²SCAN, with Löwdin's projections of the states", "program": "our DFT code", "known_error": "In our tests on 61 crystals, our DFT code and VASP agreed within 0.05 eV on a centre and 1 point on a share nine times in ten, but another choice of orbitals often changes a share by 10 to 60% of itself, and typically moves a centre by 0.1 eV, or by 0.3 for an early metal's d and 0.7 for a metal's p."}, "notes": ["Our DFT code projects the states on free atoms' orbitals, made orthogonal by Löwdin's method, and our own script averages over energy, so counts and shares are approximate.", "A shell's centre is the mean energy of the middle 80% of its filled states, over all its element's atoms, and its marks are the means around their 10% and 90% points. Its count includes its share of the bonds, so a formally empty shell has one too.", "Energies are from the Fermi level, and states are counted down to −12 eV, or −17 for Zr 4d and C 2p. A shell may have gaps between its marks, so its centre is a mean and needn't be a level. Weight in a distant band can pull a mark far out, and the centre too.", "Densities of states are of both spins, and are converged to about 5%, except beside narrow peaks and in dips. Those at the Fermi level are averaged over about 0.1 eV, so beside a steep edge they take in its tail.", "The rest of the states lies in shells that aren't named, such as most elements' outer s, or in no orbital, as between the atoms. Most metals' empty p shells aren't projected on, so their neighbours' counts and shares take in part of that weight."], "structure": {"cell": {"a": 7.999}, "sites": [["Zr", "8c", 0.25, 0.25, 0.25], ["Rh", "24e", 0.2538, 0, 0], ["C", "4a", 0, 0, 0]], "relaxed_in": "r²SCAN", "starting_structure": "a calculated one, made by putting other elements into a structure from the Materials Project or the Crystallography Open Database and relaxing it with the learned potential PET-OMat"}, "values": {"filled_shells": {"Zr 4d": {"electrons_per_atom": 2.8, "centre_eV": -3.12, "lower_mark_eV": -5.1, "upper_mark_eV": -1.1}, "Rh 4d": {"electrons_per_atom": 8.2, "centre_eV": -2.97, "lower_mark_eV": -5.2, "upper_mark_eV": -1.1}, "C 2p": {"electrons_per_atom": 3.1, "centre_eV": -6.25, "lower_mark_eV": -7.2, "upper_mark_eV": -2.3}}, "states_at_the_fermi_level_per_eV_per_atom": 0.72, "mean_states_per_eV_per_atom_in_ranges_from_the_fermi_level": {"−1.5 to 0 eV": 0.75, "−0.3 to 0 eV": 0.64, "0 to 0.3 eV": 0.59, "0 to 1.5 eV": 0.34}, "shares_at_the_fermi_level_percent": {"Rh 4d": 91, "Zr 4d": 3, "C 2p": 1, "the rest": 4}, "states_at_the_fermi_level_per_eV_per_atom_of_its_element": {"Zr 4d": 0.1, "Rh 4d": 0.99, "C 2p": 0.09}}, "ground_state": {"method": "r²SCAN", "program": "our DFT code", "energy_above_hull_meV_per_atom": 0, "magnetic_order": "none"}, "notes_on_the_results": {"notes": ["Within 1.5 eV of the Fermi level the density of states, per eV and atom and averaged over about 0.1 eV, is highest (1.63) at the lower end of that range. Within 1.5 eV of the Fermi level it is lowest (0.012) at +0.85 eV."]}, "run_times": {"this_property": ["Our DFT code, r²SCAN single point with density of states (9 atoms, 8×8×8 k-mesh, 14×14×14 k-mesh for the density of states): 27 s on 4 vCPUs (AMD EPYC)."]}}